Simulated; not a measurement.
{"material": "amorphous SiO₂/largely crystalline HfO₂ with an oxide layer of Hg, at 10.9×10¹⁴ cations/cm²", "family": "thinner and thicker dipole layers between amorphous silica and largely crystalline hafnia", "design": {"dopant": "Hg", "codopant": null, "share": 50, "cations": 12}, "added_cations_1e14_per_cm2": {"Hg": 10.88}, "method": "Learned potentials made this structure. NEP89 quenched the two films, and PET-MAD relaxed them, and then, with every mass set to 25 u, melted the middle of the stack at 5000 K, held it at 3200 K for 4.5 ps, cooled it to 1400 K in 9 ps and then to 100 K, and relaxed it. r²SCAN at 500 eV (PAW, Γ point, dipole correction) then relaxed it for up to 12 steps, towards 0.12 eV/Å. Atoms tagged 0 stayed where the potentials put them, and those tagged 2 moved as one body. The undoped stacks' and crystalline oxides' values were calculated beforehand in the DFT code, with the same PAW files. A threshold shift is the vacuum step of a blank, which is the same stack with a layer of HfO₂, less this stack's. The blank's layer has as many cations as this one. What HSE06 adds to the blank is taken from a blank with eight. No cell was tested for whether bonds still join the silica to the hafnia.", "check_against_measurements": "At this dose the method failed its check. With La, Al and Y, mean shifts from the blank were 0.37 V off, where predicting no shift gives 0.29, though the three came out in the measured order. From the stack with no layer, which wasn't the check's zero, they were 0.20 V off. The measured values were interpolated or scaled from other doses, and the other elements and quantities are unchecked at this one. No measured shift was compared for Hg.", "limits": "There is no silicon channel, gate metal or fixed charge, and the layer was put at the interface by hand. The potentials have no explicit long-range electrostatics. PET-MAD's energies favour large dipoles more than r²SCAN's do, so it probably exaggerates differences between layers. The slab's free faces can set its gap. The melt's height is fixed by an assumed volume for each oxide, which the added thickness mostly repeats.", "note": "This is one small glass. Its step scatters from glass to glass by 0.6 to 1.2 V, depending on the layer, so only the mean of many is a prediction. A state's shares are as the DFT code divides it among the atoms, and another division would give other shares.", "zero_of_the_shifts": "The blank only adds HfO₂ to HfO₂, which should shift nothing, yet its vacuum step lies 0.41 ± 0.05 V from that of the stack with no layer, for an unknown cause. So the zero of these shifts is unsure by about that much, and those from the blank were mostly more negative than the measured ones.", "r2SCAN": {"vacuum_step_hafnia_less_silica_eV": -1.004, "slab_gap_eV": 1.858, "highest_filled_state_shares": {"O": 0.95, "Si": 0.0, "Hf": 0.05, "Hg": 0.0}, "lowest_empty_state_shares": {"O": 0.5, "Si": 0.01, "Hf": 0.02, "Hg": 0.47}, "threshold_shift_V": -1.02, "largest_force_left_eV_per_angstrom": 0.107, "dopants": {"Hg": {"effective_coordination_number": 2.26, "oxygen_bond_angstrom": 2.061, "share_of_its_oxygens_on_Si": 0.63, "share_of_its_oxygens_on_Hf": 0.32}}, "Si_O_Si_bridges": 42, "oxygens_on_one_Si": 12, "O_O_bonds": 0}, "structure_from_the_learned_potentials": {"cell_angstrom": [10.5, 10.5, 30.0], "elements": "O Si Si Si O O O Si O O O O O O O Si O O Si Si O O Si O O Si O O Si O Si O Si O Si O O O Si O O O O O Si Si O O O Si O O O O Si O O Si O O O O O Si O Si O Si Si Si O O O O O Hf O Hf O O Hf Hf Hf Hf Hf O O O Hf O O O O Hf O Hf O O O O O O O O O O O O O Hf O Hf Hf O Hf Hf O O O O Hf Hf O O O Hf O O Hf O Hf Hf Hf O O O Hf O O O O Hf O O O O Hg Hg O Hg Hg O Hg Hg O Hg O Hg Hg O Hg Hg Hg O O O O O", "tags": "111010100110101011000100100011101000011111101111011010101000010100111010111121111111212121222221221212221222122122211111211122211122221122122121111111111111111111111111", "positions_angstrom": [[4.075, 9.257, 16.475], [7.738, 9.449, 10.017], [10.345, 8.237, 14.116], [6.634, 8.382, 7.294], [6.53, 7.958, 13.655], [3.826, 2.789, 8.609], [9.994, 1.703, 11.664], [9.465, 2.589, 8.062], [0.504, 2.255, 7.598], [9.055, 8.788, 13.29], [9.142, 8.66, 10.081], [0.215, 10.23, 7.556], [7.111, 9.309, 11.522], [9.564, 5.928, 5.875], [1.805, 8.904, 10.56], [0.152, 10.073, 5.92], [1.93, 3.014, 10.633], [8.287, 0.441, 9.839], [8.408, 1.641, 5.625], [4.251, 2.934, 7.07], [5.741, 6.997, 7.296], [4.735, 1.057, 12.74], [5.97, 5.375, 7.217], [7.142, 5.053, 6.153], [5.56, 6.466, 10.589], [5.689, 0.572, 5.887], [8.088, 7.968, 6.751], [10.138, 7.206, 8.185], [1.063, 1.7, 11.117], [0.963, 7.84, 13.013], [6.852, 5.531, 10.074], [8.391, 1.663, 7.26], [3.443, 3.365, 10.073], [6.766, 9.087, 8.736], [2.854, 0.858, 5.933], [1.548, 0.157, 5.261], [4.211, 0.313, 5.217], [1.113, 0.81, 9.762], [9.617, 7.178, 9.705], [8.05, 8.268, 16.332], [7.215, 4.561, 11.31], [3.039, 9.842, 13.842], [3.515, 4.963, 10.142], [4.683, 4.481, 6.77], [7.501, 9.17, 13.106], [4.182, 5.883, 11.308], [4.56, 5.235, 12.73], [9.112, 2.744, 9.63], [3.076, 2.492, 6.008], [8.58, 1.718, 10.758], [0.331, 6.748, 10.712], [6.43, 4.784, 8.653], [8.217, 6.354, 9.76], [9.149, 4.119, 7.666], [8.482, 6.757, 15.886], [2.651, 0.53, 7.543], [4.657, 2.846, 11.015], [9.586, 7.378, 6.652], [9.504, 0.503, 5.227], [8.792, 3.213, 5.226], [6.974, 1.133, 5.037], [5.257, 0.372, 10.235], [6.045, 9.573, 6.382], [5.519, 1.507, 11.355], [5.433, 1.809, 6.924], [8.686, 4.574, 6.172], [0.442, 9.328, 15.173], [3.188, 0.884, 13.341], [1.513, 7.617, 11.48], [1.196, 0.878, 8.177], [2.002, 1.037, 12.237], [10.424, 8.464, 5.754], [8.415, 2.597, 21.246], [10.171, 2.573, 19.38], [3.268, 0.215, 19.201], [8.477, 6.543, 19.573], [10.202, 1.25, 23.148], [3.232, 4.054, 20.868], [4.963, 7.897, 21.239], [1.454, 5.136, 21.122], [4.961, 1.362, 19.725], [10.205, 3.982, 20.856], [10.2, 9.21, 20.751], [6.714, 9.258, 20.77], [6.702, 5.029, 24.537], [1.478, 2.609, 21.242], [4.954, 8.981, 24.901], [4.979, 2.615, 21.326], [4.954, 7.613, 23.431], [3.22, 5.416, 19.355], [3.198, 3.778, 22.951], [6.702, 6.496, 23.142], [10.206, 3.778, 22.954], [10.202, 5.027, 24.54], [3.2, 1.249, 23.146], [8.374, 1.406, 19.496], [4.949, 3.731, 24.901], [1.455, 8.977, 24.903], [9.833, 6.924, 14.973], [10.201, 6.497, 23.146], [4.966, 6.601, 17.486], [1.454, 3.73, 24.913], [1.451, 0.92, 24.963], [8.452, 0.924, 24.962], [6.626, 0.172, 19.184], [8.448, 6.175, 24.96], [6.709, 3.776, 22.954], [4.953, 0.922, 24.955], [4.991, 5.146, 21.103], [4.953, 2.363, 23.43], [6.71, 9.026, 22.948], [1.528, 1.47, 19.497], [1.451, 7.612, 23.428], [1.451, 6.174, 24.961], [8.453, 7.614, 23.429], [1.442, 6.53, 19.616], [10.222, 5.331, 19.332], [10.213, 7.849, 19.266], [3.297, 2.686, 19.378], [1.427, 7.878, 21.266], [10.202, 10.274, 24.534], [3.177, 9.28, 20.776], [1.383, 10.4, 20.854], [8.466, 5.151, 21.091], [3.204, 6.498, 23.146], [6.704, 10.277, 24.533], [10.204, 9.026, 22.947], [8.502, 10.404, 20.886], [6.718, 4.033, 20.844], [8.469, 7.865, 21.243], [1.451, 2.365, 23.437], [8.454, 2.367, 23.435], [3.201, 10.274, 24.533], [8.457, 3.732, 24.912], [6.75, 7.896, 19.297], [1.485, 6.13, 17.394], [3.201, 5.026, 24.538], [6.706, 1.248, 23.143], [4.951, 10.401, 21.102], [4.954, 6.174, 24.964], [8.456, 8.98, 24.904], [4.972, 6.586, 19.596], [3.201, 9.026, 22.946], [3.16, 7.906, 19.328], [7.126, 1.886, 11.537], [10.155, 0.073, 18.904], [1.662, 4.07, 17.269], [10.358, 9.805, 17.035], [7.129, 0.047, 13.895], [7.296, 5.368, 13.14], [2.83, 7.6, 16.786], [3.013, 6.963, 11.653], [6.068, 8.656, 16.755], [3.579, 9.782, 10.369], [6.656, 2.663, 19.331], [8.48, 3.914, 17.197], [1.579, 2.017, 17.393], [4.702, 3.671, 14.046], [5.317, 4.77, 16.76], [6.735, 5.388, 19.285], [3.082, 0.702, 16.392], [7.689, 0.978, 15.551], [4.694, 8.757, 13.739], [5.535, 2.981, 15.854], [8.398, 1.874, 17.233], [3.014, 1.973, 14.511], [8.674, 5.956, 17.329], [7.46, 5.735, 15.127]]}, "structure_after_r2SCAN": {"cell_angstrom": [10.5, 10.5, 30.0], "elements": "O Si Si Si O O O Si O O O O O O O Si O O Si Si O O Si O O Si O O Si O Si O Si O Si O O O Si O O O O O Si Si O O O Si O O O O Si O O Si O O O O O Si O Si O Si Si Si O O O O O Hf O Hf O O Hf Hf Hf Hf Hf O O O Hf O O O O Hf O Hf O O O O O O O O O O O O O Hf O Hf Hf O Hf Hf O O O O Hf Hf O O O Hf O O Hf O Hf Hf Hf O O O Hf O O O O Hf O O O O Hg Hg O Hg Hg O Hg Hg O Hg O Hg Hg O Hg Hg Hg O O O O O", "tags": "111010100110101011000100100011101000011111101111011010101000010100111010111121111111212121222221221212221222122122211111211122211122221122122121111111111111111111111111", "positions_angstrom": [[4.524, 8.669, 16.166], [7.771, 9.385, 10.002], [10.453, 8.083, 13.88], [6.634, 8.382, 7.294], [6.514, 7.651, 13.51], [3.826, 2.789, 8.609], [10.079, 1.666, 11.668], [9.465, 2.589, 8.062], [0.504, 2.255, 7.598], [9.042, 8.208, 13.064], [9.165, 8.579, 10.092], [0.215, 10.23, 7.556], [7.096, 9.158, 11.465], [9.564, 5.928, 5.875], [1.979, 8.803, 10.299], [0.152, 10.073, 5.92], [2.004, 2.978, 10.675], [8.382, 0.36, 9.864], [8.408, 1.641, 5.625], [4.251, 2.934, 7.07], [5.741, 6.997, 7.296], [4.846, 0.854, 12.639], [5.97, 5.375, 7.217], [7.142, 5.053, 6.153], [5.687, 6.372, 10.669], [5.689, 0.572, 5.887], [8.088, 7.968, 6.751], [10.138, 7.206, 8.185], [1.158, 1.648, 11.143], [1.133, 7.909, 12.8], [6.926, 5.446, 10.073], [8.391, 1.663, 7.26], [3.504, 3.325, 10.095], [6.766, 9.087, 8.736], [2.854, 0.858, 5.933], [1.548, 0.157, 5.261], [4.211, 0.313, 5.217], [1.167, 0.791, 9.766], [9.674, 7.115, 9.708], [8.518, 7.877, 16.276], [7.271, 4.371, 11.226], [3.158, 9.807, 13.914], [3.616, 4.918, 10.143], [4.683, 4.481, 6.77], [7.546, 8.82, 13.001], [4.282, 5.804, 11.332], [4.472, 5.111, 12.763], [9.136, 2.697, 9.634], [3.076, 2.492, 6.008], [8.662, 1.649, 10.767], [0.459, 6.694, 10.621], [6.43, 4.784, 8.653], [8.314, 6.236, 9.814], [9.149, 4.119, 7.666], [9.019, 6.418, 15.757], [2.651, 0.53, 7.543], [4.718, 2.759, 11.02], [9.586, 7.378, 6.652], [9.504, 0.503, 5.227], [8.792, 3.213, 5.226], [6.974, 1.133, 5.037], [5.379, 0.371, 10.094], [6.045, 9.573, 6.382], [5.61, 1.416, 11.298], [5.433, 1.809, 6.924], [8.686, 4.574, 6.172], [0.221, 9.402, 14.778], [3.33, 0.838, 13.338], [1.674, 7.58, 11.303], [1.196, 0.878, 8.177], [2.109, 0.972, 12.252], [10.424, 8.464, 5.754], [9.005, 1.972, 21.001], [10.767, 1.952, 19.157], [3.859, -0.438, 18.956], [9.067, 5.94, 19.345], [10.801, 0.608, 22.899], [3.83, 3.41, 20.612], [5.543, 7.263, 20.982], [2.044, 4.504, 20.858], [5.552, 0.718, 19.488], [10.795, 3.364, 20.613], [10.804, 8.573, 20.52], [7.314, 8.631, 20.532], [7.301, 4.387, 24.287], [2.081, 1.981, 21.003], [5.552, 8.339, 24.652], [5.566, 1.986, 21.074], [5.552, 6.971, 23.181], [3.815, 4.768, 19.094], [3.796, 3.137, 22.701], [7.3, 5.855, 22.893], [10.804, 3.136, 22.704], [10.8, 4.386, 24.29], [3.798, 0.608, 22.896], [8.968, 0.798, 19.283], [5.548, 3.09, 24.652], [2.053, 8.336, 24.653], [10.338, 6.74, 14.835], [10.8, 5.856, 22.897], [5.551, 6.034, 17.256], [2.053, 3.089, 24.664], [2.05, 0.278, 24.714], [9.05, 0.282, 24.713], [7.221, -0.467, 18.922], [9.047, 5.534, 24.711], [7.308, 3.134, 22.704], [5.552, 0.28, 24.706], [5.589, 4.515, 20.844], [5.551, 1.721, 23.18], [7.308, 8.384, 22.698], [2.106, 0.828, 19.302], [2.05, 6.97, 23.179], [2.049, 5.532, 24.711], [9.051, 6.973, 23.179], [2.03, 5.888, 19.365], [10.808, 4.685, 19.056], [10.814, 7.22, 19.036], [3.886, 2.039, 19.121], [2.035, 7.238, 21.011], [10.801, 9.633, 24.284], [3.775, 8.631, 20.532], [1.989, 9.766, 20.642], [9.058, 4.528, 20.839], [3.802, 5.856, 22.897], [7.303, 9.636, 24.283], [10.803, 8.385, 22.697], [9.098, 9.774, 20.637], [7.309, 3.404, 20.593], [9.073, 7.243, 21.003], [2.05, 1.723, 23.188], [9.053, 1.725, 23.186], [3.8, 9.632, 24.283], [9.056, 3.09, 24.663], [7.347, 7.26, 19.077], [2.09, 5.484, 17.126], [3.8, 4.385, 24.288], [7.304, 0.607, 22.894], [5.55, 9.767, 20.858], [5.552, 5.533, 24.714], [9.054, 8.339, 24.654], [5.56, 5.952, 19.353], [3.8, 8.384, 22.696], [3.746, 7.27, 19.063], [7.209, 1.782, 11.554], [10.793, -0.536, 18.715], [2.288, 3.429, 16.994], [10.745, 9.502, 16.764], [7.331, -0.323, 13.86], [7.628, 5.128, 13.025], [3.388, 6.966, 16.553], [3.167, 6.96, 11.581], [6.518, 8.174, 16.585], [3.718, 9.758, 10.201], [7.241, 2.021, 19.094], [9.168, 3.448, 17.035], [2.094, 1.386, 17.19], [5.098, 3.487, 13.853], [6.023, 4.253, 16.477], [7.339, 4.742, 19.006], [3.441, 0.066, 16.239], [8.112, 0.606, 15.428], [4.728, 8.585, 13.602], [6.277, 2.593, 15.361], [9.048, 1.409, 17.041], [3.316, 1.92, 14.513], [9.292, 5.505, 17.104], [7.966, 5.487, 14.95]]}, "run_times": ["melt and quench of 2 cells with the learned potential PET-MAD, 64 runs (168 atoms): 2,185 to 7,542 s each on 4 vCPUs (AMD EPYC, Intel Xeon).", "r²SCAN relaxation, 117 runs (168 atoms): 182 to 1,627 s each on 16 vCPUs (AMD EPYC, Intel Xeon).", "HSE06 single point, 3 runs (168 atoms): 560 to 1,955 s each on 16 vCPUs (AMD EPYC, Intel Xeon)."]}